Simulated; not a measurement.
{"formula": "Li2TlI2Br", "space_group": "P-4m2", "property": "spin–orbit splittings at the band edges", "method": {"name": "r²SCAN with spin–orbit coupling", "program": "dft", "known_error": "In our tests on 11 semiconductors with no atom heavier than tellurium, r²SCAN's split-off energies were typically 5% under the measured ones (in Carrier and Wei, arXiv:cond-mat/0403409), while its gaps are usually too narrow, and its spin splittings have had only one test against measurement (Sakano et al., arXiv:1205.3005)."}, "notes": ["The bands, and so the gap, were made self-consistent with spin–orbit coupling, with no atom moved.", "The ground state's gap with the coupling is from another run, whose band edges were sought in another way.", "Coordinates of k are in the reciprocal axes of the conventional cell.", "The remaining notes are on the crystal's structure and ground state.", "Without spin–orbit coupling, the gap in r²SCAN+rVV10 of a halide of Tl or Pb is typically about 10% too narrow.", "With spin–orbit coupling a gap in r²SCAN+rVV10 is usually too narrow, so it needn't be nearer the real one than the gap without."], "values": {"r²SCAN_gap_without_the_coupling_eV": 3.26, "r²SCAN_gap_with_the_coupling_eV": 2.59, "valence_top_at": "near k = (0.14, 0.14, 0.03)", "conduction_bottom_at": "near k = (0.49, 0.49, 0.49)", "valence_spin_splitting_meV": 130, "conduction_split_off_energy_eV": 0.91, "conduction_spin_splitting_meV": 11, "conduction_spin_splitting_coefficient_α_eV_Å": 0.24}, "structure": {"cell": {"a": 4.246, "c": 10.324}, "sites": [["Li", "2g", 0, 0.5, 0.3674], ["Tl", "1a", 0, 0, 0], ["I", "2f", 0.5, 0.5, 0.1984], ["Br", "1d", 0, 0, 0.5]], "relaxed_in": "r²SCAN+rVV10", "starting_structure": "a calculated one, made by putting other elements into a structure from the Materials Project or the Crystallography Open Database and relaxing it with the learned potential PET-OMat"}, "ground_state": {"method": "r²SCAN+rVV10", "program": "dft", "energy_above_hull_meV_per_atom": 24, "magnetic_order": "none"}, "notes_on_the_results": {"notes": ["Without the coupling, the conduction edge at A has three levels within 257 meV. With it, the second pair of levels there lies 879 meV higher than the first, and the third 993 meV higher. That fits one threefold level which the crystal field has split, with a split-off energy of 909 meV, though the levels' orbitals weren't examined.", "Without the coupling, the valence edge isn't a threefold level that lies clear of the other bands, so it gets no split-off energy.", "Spins at the valence edge: the band's two branches lie 127 meV apart. The edge is a valley away from the k-points at which time reversal makes them meet, so it has no linear coefficient. Of such points the band comes nearest to the edge at R, 63 meV lower, near which its branches part by 2αk, with α of 0.31 eV Å along [0 1 0], 0.06 along [1 0 0], and next to nothing at right angles to both.", "Spins at the conduction edge: the band's two branches lie 11 meV apart. The edge lies 0.023 Å⁻¹ from A, where time reversal makes them meet, and 1.7 meV lower than the band there. Near A they part by 2αk, with a linear coefficient α of 0.24 eV Å across [0 0 1] and next to nothing along it. The spins turn the opposite way to k as k goes round the point, in Dresselhaus's pattern. Their component along any one axis makes up at most 50% of their squared length, with each direction of k weighted by its splitting squared. Rashba's pattern makes up 0% of the spins' squared length, with the same weights."]}, "run_times": {"this_property": ["r²SCAN single point, 2 runs (6 atoms): 11 s (64 k-points) and 13 s (196 k-points) on 4 vCPUs (Intel Xeon).", "r²SCAN single point with band energies, 2 runs (6 atoms, 64 k-points): 13 s (bands at 38 k-points) and 17 s (bands at 60 k-points) on 4 vCPUs (Intel Xeon).", "r²SCAN+SOC single point with band energies (6 atoms, 64 k-points, with a search for the band edges over many further k-points): 31 s on 16 vCPUs (Intel Xeon).", "Together these used 12 vCPU-minutes."]}}